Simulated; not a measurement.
{"material": "HfO2 with Ca on 3.12% of the cation sites and compensating vacancies on 1.56% of the O sites, as a (001) film at +2% biaxial strain", "wanted": "its permittivity, stiffness and piezoelectric constants", "series": ["Fluorite oxides with 1 Ca on cation sites and 1 anion vacancy, in a cell of 32 formula units, as a (001) film at +2% strain: the host changes", "HfO2 with 1 X on cation sites and 1 anion vacancy, in a cell of 32 formula units, as a (001) film at +2% strain: the element X changes", "HfO2 with 1 Ca on cation sites and 1 anion vacancy, in a cell of 32 formula units, as a (001) film: the strain changes", "HfO2 with n Ca on cation sites and n anion vacancies, in a cell of 32 formula units, as a (001) film at +2% strain: the number n changes"], "method": "Plane-wave PAW DFT in our DFT code, at 0 K, in a neutral periodic cell of 32 formula units, Hf31CaO63, with a smooth cutoff centred at 570 eV (510 in HSE06). Structures were searched with the learned potential PET-MAD, and relaxed on the forces of r²SCAN+rVV10. The cations are in one fixed quasi-random arrangement. Vacancies and guest anions are on the lowest sites that a search of each stress-free phase found. The search for the tetragonal phase leans against forms in which Hf and Zr lose their eighth bond, so such a form can lie lower. The film is a bulk cell with no surfaces, whose plane is held at this strain from the same composition's stress-free polar phase (positive is tensile). It can stretch and shear out of that plane. The other phases are clamped to that plane, each in the lowest of the orientations that fit it best. One that wasn't found may last in an orientation that fits less well. Values in r²SCAN, PBEsol and LDA are each relaxed again in that functional, on its own lattice. Gaps are between the last filled and the first empty level on four k-points that include Γ, after a search for lower electronic states, and HSE06's are on the r²SCAN+rVV10 structures. Optical permittivities and Born charges are by perturbation theory, on k-points that our DFT code refines. The ions' harmonic response, the stiffness and the Berry phases are by finite differences on the k-point (¼, ¼, ¼).", "definitions": "Permittivities are relative and at fixed strain, stiffnesses are at fixed field, and piezoelectric constants are the proper ones. All are those of one domain, with no part from moving walls, hopping defects or a change of phase. Axes 1, 2 and 3 are x, y and z, which lie along or near each cell's a, b and c. In the polar phase a is the long axis, and c points along the polarisation as counted from the fluorite structure. The tetragonal phase has a cell like the fluorite's, and its fourfold axis is that of its largest shift, which is usually a. d33f is along the normal of the film, with the plane across it clamped. A mean is a third of the trace. Stiffnesses are the slopes of the stress in the strained state, and C13 is that of σ3. The effective polar frequency is that at which one vibration with all the Born charges' strength would give the ions' part of the permittivity. The shifts are means along axis 3, for a field or a strain along it, and linearity is tested only there. Coordinations are Hoppe's effective ones.", "known_errors": ["Mean errors of r²SCAN+rVV10 against measurements at room temperature, with marks that were set beforehand: monoclinic and polar fluorites' static permittivity, 17% on 4 values (mark 25%); bulk yttria-stabilised zirconia's static permittivity, 21% on 4 values (mark 20%) and 44% on 1 change with doping, which misses; doped tetragonal and cubic films' static permittivity, 41% on 6 values (mark 25%), which misses; yttria-stabilised zirconia's optical permittivity, 9% on 1 value (mark 10%).", "For HfO2 and its alloys alone, the sizes were off by these amounts: static permittivity −31 to +145% (8 values).", "For ZrO2 and its alloys alone, the sizes were off by these amounts: static permittivity −11 to +27% (6 values); optical permittivity +9% (1 value).", "Laboratories differ by up to about half on these permittivities. Stiffnesses, piezoelectric constants, strained films and uncompensated vacancies weren't checked against measurements.", "Against denser k-meshes, in one or two doped cells, the semilocal permittivities, stiffnesses and e33 moved by 0.2% at most, and the shears' e by under 2%, but the one k-point splits tetragonal HfO2's two equal principal values by up to 6%.", "In 16 polar cells VASP, along our DFT code's patterns of shifts, differed on average by 2.9% in the ions' part of ε33, 3.7% in e33 and 0.6% in C33.", "In 3 doped hafnias, the standard deviation between two or three quasi-random arrangements was 0 to 2% in the monoclinic phase's mean static permittivity, 1 to 5% in the polar one's, 18 to 39% in the tetragonal one's and 7 to 43% in e33.", "In 5 doped zirconias, the standard deviation between two or three quasi-random arrangements was 0 to 1% in the monoclinic phase's mean static permittivity, 1 to 10% in the polar one's, 2 to 7% in the tetragonal one's and 3 to 32% in e33."], "phases": {"polar orthorhombic (Pca2₁)": {"mean_static_permittivity": {"r²SCAN+rVV10": 23.2, "r²SCAN": 24.4, "PBEsol": 24.8, "LDA": 23.0}, "static_permittivity_normal_to_the_film": {"r²SCAN+rVV10": 23.9, "r²SCAN": 25.4, "PBEsol": 25.1, "LDA": 23.0}, "static_permittivity_11_22_33": {"r²SCAN+rVV10": [20.1, 25.7, 23.9], "r²SCAN": [20.4, 27.4, 25.4], "PBEsol": [21.5, 27.9, 25.1], "LDA": [20.4, 25.7, 23.0]}, "mean_optical_permittivity": {"r²SCAN+rVV10": 4.66, "r²SCAN": 4.63, "PBEsol": 5.06, "LDA": 5.09}, "e33_C_per_m2": {"r²SCAN+rVV10": -1.95, "r²SCAN": -2.02, "PBEsol": -1.9, "LDA": -1.91}, "e31_C_per_m2": {"r²SCAN+rVV10": -2.75, "r²SCAN": -3.45, "PBEsol": -2.73, "LDA": -2.05}, "e32_C_per_m2": {"r²SCAN+rVV10": -1.8, "r²SCAN": -1.99, "PBEsol": -1.77, "LDA": -1.57}, "e15_C_per_m2": {"r²SCAN+rVV10": -0.54, "r²SCAN": -0.68, "PBEsol": -0.55, "LDA": -0.4}, "e24_C_per_m2": {"r²SCAN+rVV10": 0.39, "r²SCAN": 0.32, "PBEsol": 0.42, "LDA": 0.5}, "d33f_pm_per_V": {"r²SCAN+rVV10": -5.47, "r²SCAN": -5.8, "PBEsol": -5.57, "LDA": -5.35}, "C11_C22_C33_GPa": {"r²SCAN+rVV10": [271, 372, 360], "r²SCAN": [213, 363, 357], "PBEsol": [259, 354, 344], "LDA": [323, 378, 358]}, "C23_C13_C12_GPa": {"r²SCAN+rVV10": [109, 76, 83], "r²SCAN": [104, 55, 60], "PBEsol": [107, 76, 81], "LDA": [117, 101, 109]}, "C44_C55_C66_GPa": {"r²SCAN+rVV10": [87, 70, 107], "r²SCAN": [84, 57, 99], "PBEsol": [81, 65, 100], "LDA": [87, 79, 112]}, "gap_eV": {"r²SCAN+rVV10": 3.99, "r²SCAN": 4.11, "PBEsol": 3.62, "LDA": 3.54, "HSE06": 5.17}, "lattice_constants_A": {"r²SCAN+rVV10": [5.34, 5.122, 5.006], "r²SCAN": [5.356, 5.134, 5.024], "PBEsol": [5.337, 5.122, 5.002], "LDA": [5.289, 5.08, 4.952]}, "what_explains_them_in_r²SCAN+rVV10": {"volume_per_cation_site_A3": 34.23, "density_g_per_cm3": 9.978, "by_element": {"Ca": {"coordination": 5.9, "bond_A": 2.317, "bader_charge_e": 1.58, "mean_born_charge_e": 2.53, "shift_against_O_pm_per_MV_per_cm": 0.88, "shift_against_O_pm_per_percent_of_strain": -2.28}, "Hf": {"coordination": 6.6, "bond_A": 2.14, "bader_charge_e": 2.73, "mean_born_charge_e": 5.16, "shift_against_O_pm_per_MV_per_cm": 0.83, "shift_against_O_pm_per_percent_of_strain": -1.3}, "O": {"coordination": 3.3, "bond_A": 2.142, "bader_charge_e": -1.37, "mean_born_charge_e": -2.58}}, "mean_stress_in_the_plane_GPa": 8.4, "anions'_mean_polar_shift_A": 0.256, "vacancies'_and_guest_anions'_sites": [{"what": "anion vacancy", "bonded_sites": ["Ca", "Hf", "Hf"], "nearest_dopant_A": 2.1}], "effective_polar_frequency_per_cm": 283, "ions'_part_of_the_permittivity_33": {"linear": 19.3, "between fields of ±1 MV/cm": 19.3}, "with_the_ions_clamped": {"e33_C_per_m2": 0.53, "C33_GPa": 425}, "ions'_part_of_e33_C_per_m2": {"linear": -2.49, "between strains of ±0.5%": -2.49}}}, "tetragonal (P4₂/nmc)": {"not_found": "It relaxed to a structure nearer to the monoclinic phase. It ended 0.08 Å rms from the pure monoclinic phase, with 0 atoms over 0.7 Å from its sites, and 8% of the way to the tetragonal phase."}, "monoclinic (P2₁/c)": {"orientation": "It has its long axis (when stress-free) in the film's plane and its twofold axis in the film's plane.", "mean_static_permittivity": {"r²SCAN+rVV10": 17.0, "r²SCAN": 17.5, "PBEsol": 18.0, "LDA": 17.1}, "static_permittivity_normal_to_the_film": {"r²SCAN+rVV10": 19.2, "r²SCAN": 19.6, "PBEsol": 20.3, "LDA": 19.4}, "static_permittivity's_principal_values": {"r²SCAN+rVV10": [14.4, 17.4, 19.3], "r²SCAN": [14.8, 17.9, 19.7], "PBEsol": [15.2, 18.3, 20.4], "LDA": [14.4, 17.4, 19.5]}, "mean_optical_permittivity": {"r²SCAN+rVV10": 4.5, "r²SCAN": 4.48, "PBEsol": 4.87, "LDA": 4.9}, "gap_eV": {"r²SCAN+rVV10": 4.26, "r²SCAN": 4.36, "PBEsol": 3.83, "LDA": 3.75, "HSE06": 5.41}, "lattice_constants_A": {"r²SCAN+rVV10": [5.34, 5.122, 5.127], "r²SCAN": [5.356, 5.134, 5.139], "PBEsol": [5.337, 5.122, 5.127], "LDA": [5.289, 5.08, 5.084]}, "what_explains_them_in_r²SCAN+rVV10": {"angles_deg": [90.1, 99.7, 90.0], "volume_per_cation_site_A3": 34.55, "density_g_per_cm3": 9.884, "by_element": {"Ca": {"coordination": 5.9, "bond_A": 2.262, "bader_charge_e": 1.57, "mean_born_charge_e": 2.54, "shift_against_O_pm_per_MV_per_cm": 0.56}, "Hf": {"coordination": 6.6, "bond_A": 2.121, "bader_charge_e": 2.72, "mean_born_charge_e": 5.11, "shift_against_O_pm_per_MV_per_cm": 0.56}, "O": {"coordination": 3.4, "bond_A": 2.126, "bader_charge_e": -1.36, "mean_born_charge_e": -2.55}}, "mean_stress_in_the_plane_GPa": -0.3, "vacancies'_and_guest_anions'_sites": [{"what": "anion vacancy", "bonded_sites": ["Ca", "Hf", "Hf"], "nearest_dopant_A": 2.1}], "effective_polar_frequency_per_cm": 344, "ions'_part_of_the_permittivity_33": {"linear": 14.6, "between fields of ±1 MV/cm": 14.6}}}}, "changes": {"from": "HfO2 with Ca on 3.12% of the cation sites and compensating vacancies on 1.56% of the O sites, as a (001) film at 0% biaxial strain", "the polar phase's static permittivity normal to the film": {"r²SCAN+rVV10": 2.2, "r²SCAN": 3.0, "PBEsol": 2.4, "LDA": 1.6, "methods_agree_on_the_sign": "yes"}, "the polar phase's e33, in C/m²": {"r²SCAN+rVV10": -0.65, "r²SCAN": -0.85, "PBEsol": -0.68, "LDA": -0.55, "methods_agree_on_the_sign": "yes"}, "the polar phase's d33 with its plane clamped, in pm/V": {"r²SCAN+rVV10": -2.21, "r²SCAN": -2.86, "PBEsol": -2.36, "LDA": -1.91, "methods_agree_on_the_sign": "yes"}}, "r²SCAN+rVV10_structure_of_the_polar_phase": {"cell_A": [[10.68, 0.0, 0.0], [0.0, 10.243, 0.0], [0.009, 0.007, 10.012]], "fractional_positions": {"Ca": "0.9871 0.9901 0.9957", "Hf": "0.9833 0.9919 0.5002; 0.0146 0.7592 0.7524; 0.0141 0.7575 0.2480; 0.9822 0.4902 0.9954; 0.9812 0.4976 0.5047; 0.0145 0.2578 0.7479; 0.0098 0.2687 0.2698; 0.7684 0.9915 0.7497; 0.7674 0.9917 0.2475; 0.7364 0.7599 0.0021; 0.7337 0.7597 0.4998; 0.7638 0.4913 0.7509; 0.7654 0.4940 0.2483; 0.7323 0.2540 0.9991; 0.7303 0.2549 0.4997; 0.4839 0.9893 0.0011; 0.4820 0.9903 0.5013; 0.5176 0.7576 0.7505; 0.5156 0.7583 0.2514; 0.4889 0.4958 0.9983; 0.4837 0.4926 0.4981; 0.5163 0.2566 0.7487; 0.5158 0.2560 0.2502; 0.2631 0.9869 0.7550; 0.2633 0.9893 0.2535; 0.2341 0.7557 0.9996; 0.2315 0.7572 0.4998; 0.2662 0.4948 0.7465; 0.2658 0.4913 0.2474; 0.2523 0.2622 0.9904; 0.2354 0.2559 0.4997", "O": "0.8605 0.8506 0.8699; 0.8870 0.8573 0.6241; 0.8626 0.8609 0.3778; 0.8759 0.8430 0.1307; 0.9325 0.5881 0.8203; 0.8154 0.5929 0.5729; 0.9307 0.5915 0.3243; 0.8152 0.5859 0.0684; 0.8615 0.3560 0.8768; 0.8862 0.3594 0.6263; 0.8617 0.3581 0.3781; 0.8950 0.3559 0.1279; 0.9249 0.0968 0.8038; 0.8136 0.0887 0.5636; 0.9356 0.0917 0.3165; 0.8155 0.0989 0.0788; 0.6127 0.8925 0.8772; 0.6358 0.8910 0.6260; 0.6109 0.8908 0.3769; 0.6340 0.8944 0.1262; 0.6804 0.6558 0.8226; 0.5660 0.6580 0.5705; 0.6819 0.6577 0.3214; 0.5675 0.6590 0.0740; 0.6123 0.3918 0.8741; 0.6365 0.3908 0.6251; 0.6114 0.3916 0.3749; 0.6407 0.3893 0.1254; 0.6776 0.1559 0.8222; 0.5653 0.1564 0.5724; 0.6800 0.1574 0.3222; 0.5616 0.1576 0.0716; 0.3665 0.8560 0.8780; 0.3849 0.8581 0.6285; 0.3621 0.8561 0.3780; 0.3879 0.8583 0.1275; 0.4325 0.5930 0.8216; 0.3172 0.5920 0.5706; 0.4304 0.5897 0.3190; 0.3157 0.5855 0.0693; 0.3678 0.3605 0.8691; 0.3883 0.3570 0.6213; 0.3603 0.3566 0.3712; 0.3934 0.3591 0.1210; 0.4243 0.0966 0.8286; 0.3148 0.0922 0.5765; 0.4294 0.0915 0.3244; 0.3041 0.0911 0.0756; 0.1238 0.8805 0.8710; 0.1345 0.8943 0.6241; 0.1110 0.8898 0.3765; 0.1424 0.8807 0.1314; 0.1804 0.6518 0.8230; 0.0672 0.6586 0.5745; 0.1827 0.6548 0.3240; 0.0697 0.6468 0.0766; 0.1165 0.3892 0.8794; 0.1392 0.3901 0.6271; 0.1118 0.3981 0.3796; 0.1401 0.3548 0.1292; 0.1712 0.1494 0.8390; 0.0658 0.1618 0.5682; 0.1764 0.1559 0.3216"}}, "run_times": ["one phase's search with PET-MAD, and its r²SCAN+rVV10 relaxations in our DFT code, 6 runs (95 atoms): 601 to 2,834 s each on 4 vCPUs (AMD EPYC).", "one phase's r²SCAN+rVV10 relaxations in our DFT code as a clamped film, with starts and steps from PET-MAD, 3 runs (95 atoms): 153 to 270 s each on 8 vCPUs (AMD EPYC).", "r²SCAN+rVV10 relaxations and responses to fields and strains, for 2 phases, in our DFT code (95 atoms): 2,382 s on 16 vCPUs (AMD EPYC).", "the phases relaxed again in r²SCAN, in our DFT code, with steps from PET-MAD (95 atoms): 154 s on 8 vCPUs (AMD EPYC).", "r²SCAN relaxations and responses to fields and strains, for 2 phases, in our DFT code (95 atoms): 1,283 s on 16 vCPUs (AMD EPYC).", "the phases relaxed again in PBEsol, in our DFT code, with steps from PET-MAD (95 atoms): 97 s on 8 vCPUs (AMD EPYC).", "PBEsol relaxations and responses to fields and strains, for 2 phases, in our DFT code (95 atoms): 1,032 s on 16 vCPUs (AMD EPYC).", "the phases relaxed again in LDA, in our DFT code, with steps from PET-MAD (95 atoms): 222 s on 8 vCPUs (AMD EPYC).", "LDA relaxations and responses to fields and strains, for 2 phases, in our DFT code (95 atoms): 911 s on 16 vCPUs (AMD EPYC).", "HSE06 single points in our DFT code, with a search for lower electronic states (95 atoms): 23 s on one H200."]}